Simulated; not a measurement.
{"subject": "A step of wet etching: the Si–H bond of SiH(SiH₃)(OH)–H, attacked in water by H₂O₂, as an oxidant, with 3 further water molecules", "context": "The cluster is a free molecule that stands for one site of silicon, with no lattice to hold it. The etchant is met in peroxide baths. Clusters and etchants are crossed systematically, so this needn't be a workable etch, and one step's rate isn't a film's etch rate.", "cluster_smiles": "O[SiH:1]([SiH3])[H:2]", "etchant_smiles": "[OH:3][OH:4]", "numbered_atoms": "1 is the centre, 2 leaves it, and 3 or an atom like it attacks, and parts from 4. Protons on N, O, S and halogens are free to move, so the names are of the starting forms.", "total_charge": 0, "method": {"search": "A learned potential (OrbMol-v2), with a correction for the solvent that we fitted to DFT, searched at random for the complexes, intermediates and saddles, with protons passing directly or by way of the other molecules. It kept only paths on which the named etchant breaks the named bond, though a water may bind the centre too, and which leave the cluster's other bonds whole. So an attack by another of the molecules, on another bond or on a capping group may be faster. Most of that search ran on a quicker network that we taught to copy the potential, which then refined the lowest. All structures are closed shells, so no path by way of radicals, or of the solid's own electrons and holes, was searched.", "structures_and_vibrations": "B3LYP-D4 in PySCF, in a C-PCM continuum of water with SMD's radii (but at least 2 Å for metals), then converged the lowest candidates, followed each saddle downhill to both its ends by relaxations in short steps, and gave the vibrations, by differences of its forces. Its basis is def2-SVP on H to F, and def2-TZVP on heavier atoms without the main groups' f functions, with diffuse functions on N, chalcogens and halogens. Every structure, vibration and energy here is from DFT or beyond. ", "energies": "Final energies are single points by PySCF, in the def2-TZVPD basis with density fitting, in SMD's continuum of water at 25 °C, with SMD18's radii for Br and I and at least 2 Å for each metal. Elements past Kr have def2's scalar-relativistic core potentials, and there is no other relativity, no spin–orbit coupling and no counterpoise correction. The second continuum is C-PCM, with 1.2 times the van der Waals radii (1.32 Å for H, and at least 2.4 Å for metals) and no surface tensions. The values in a vacuum are on the same structures. There most ions with two or more negative charges don't bind their last electrons, which only the basis holds in. CCSD(T) is a composite estimate of its basis limit in a vacuum, with ωB97M-V's solvation energy added: Hartree–Fock in quadruple zeta, MP2's correlation extrapolated from triple and quadruple zeta (both by PySCF), and Psi4's DLPNO-CCSD(T) less its local MP2 in triple zeta, with its normal cut-offs, but for a tight one on pairs and looser ones on triples. The bases are jun-cc-pV(n+d)Z for H, B to F and Al to Cl, cc-pwCVnZ for the d block, and aug-cc-pwCVnZ less its highest diffuse shell for the heavier p block, with core potentials from Cu on. The d block's outer cores and the heavier p block's d shells are correlated, and other cores are frozen. On 14 small reactions of ours, the local approximation was 0.014 eV (0.6% of their mean size) from canonical CCSD(T) on average, and at most 0.04 eV (3%), and bound every complex a little too weakly.", "charges_and_bond_orders": "Charges, Wiberg's bond orders (both in intrinsic atomic orbitals) and frontier levels are ωB97M-V's in SMD. Atoms are numbered by their lines in that point's own structure, and angles are in degrees.", "free_energies": "A free energy adds to each method's energy the zero-point and thermal terms of a rigid rotor and harmonic oscillator, with Grimme's free-rotor entropy for soft modes, at 1 mol/L. Each state is the lowest arrangement that was found for it, with no symmetry number or entropy of conformers, so values are for one bond. Changes of conformer and of hydrogen bonds, the moves of protons away from an intermediate's centre or within the reactants' and products' complexes, and a metal's uptake of water are all taken to be fast.", "barriers_and_rates": "The barrier is the largest rise in free energy along the path, from the separate reactants, their complex, or any intermediate that is reached before that rise's top. B3LYP-D4, with estimated thermal terms, judges which minima off the path are so reached. But where such a minimum seemed deep enough to raise the barrier, and its way in lay within about 30 kJ/mol of that top, ωB97M-V at 25 °C settles it for all methods. Every method's barrier is along the path that is lowest by ωB97M-V, which needn't be its own lowest. Rates are Eyring's, with no tunnelling or recrossing. The continuum is that of pure water at 25 °C at every temperature, which is a rough stand-in for a hot or concentrated bath, and its own entropy is counted in the energy. Bringing molecules together costs a gas's entropy here, so a barrier from the separate reactants probably grows too fast with temperature, by roughly 15 kJ/mol in 100 K, and these rates give no reliable activation energy."}, "known_errors": "These calculations missed their check against measurements, in every method. On 31 measured rates of molecules in water, ωB97M-V's barriers are 13 kJ/mol (17%) off on average, which is over a hundredfold in rate. It orders 49 of 53 clearly different pairs of molecules' rates rightly, but its differences are about as far off as the measured ones are large. Against 19 etch rates of Si, Ge and their compounds, each taken as one site's barrier, it's 27 kJ/mol (30%) off, and orders only 16 of 21 clear pairs rightly, so it doesn't predict selectivities. Its 22 activation energies are 30 kJ/mol (51%) too low on average. No molecule tested an oxidation, fluoride's attack on Si, or any bond of Si or Ge but Si–O, and nothing tested HfO₂, ZrO₂, a low-k film or any III–V compound but AlN. For Si–Si and Si–H bonds, ωB97M-V's barriers are 4 kJ/mol (5%) off on average against five etch rates of silicon, in baths with no oxidant. In our oxidations by peroxides, ωB97M-V is on average 14 kJ/mol (about 12% of the barrier) above CCSD(T) at 100 highest saddles whose O–O is over 1.7 Å, by up to 49, but on average level with it at 292 shorter ones. So a barrier with a long O–O is probably too high, and its choice between two mechanisms with unlike O–O lengths is unreliable. The products' complex is the lowest oxidised form that was found, which may lie further steps beyond the last saddle. In our own tests, three new searches in place of the one, with an earlier and less thorough way of following them up, moved 102 barriers by 4 kJ/mol (6%) on average, 13 of them by over 10, and by at most 26. Converging and vibrating the structures again in a triple-zeta basis on every atom moved 21 smaller cases' barriers by 1.2 kJ/mol (1.4%) on average, and by at most 4. The forces leave out the grid's response. Adding it, on a finer grid, moved 34 structures' free energies by 0.3 kJ/mol on average (0.4% of a typical barrier), and by at most 3.", "separate_reactants": {"about": "The zero of every level is the cluster alone at 1 mol/L, and the etchant together with its waters at 1 mol/L, each in the continuum.", "cluster": {"centre": "Si2", "centre's_charge": 0.87, "centre's_neighbours": [{"atoms": "Si2–H5", "group": "H, which leaves", "length_ang": 1.489, "bond_order": 0.91, "charge": -0.18}, {"atoms": "Si2–O1", "group": "OH", "length_ang": 1.669, "bond_order": 0.75, "charge": -0.92, "hydrogen_bonds_accepted": 0, "angle_from_the_leaving_atom": 110}, {"atoms": "Si2–Si3", "group": "SiH₃", "length_ang": 2.346, "bond_order": 0.99, "charge": 0.37, "angle_from_the_leaving_atom": 111}, {"atoms": "Si2–H6", "group": "H", "length_ang": 1.489, "bond_order": 0.9, "charge": -0.18, "angle_from_the_leaving_atom": 107}], "highest_filled_eV": -10.13, "lowest_empty_eV": 0.879}, "etchant_with_its_waters": {"molecules": "H₂O₂ + 3 H₂O", "highest_filled_eV": -10.452}}, "mechanism": "oxidation in several steps", "lowest_path_found": [{"point": "the reactants' complex", "molecules": "Si₂H₆O + H₂O₂ + 3 H₂O", "free_energy_at_25_C_kJ_per_mol": {"ωB97M-V": 24.5, "PBE0-D3(BJ)": 20.9, "r²SCAN-D4": 17.8, "LC-ωPBE-D3(BJ)": 26.5, "CCSD(T)": 28.0, "ωB97M-V in C-PCM": 23.4}, "energy_without_thermal_terms_by_ωB97M-V_kJ_per_mol": -32.0, "centre": "Si2", "centre's_charge": 0.86, "centre's_neighbours": [{"atoms": "Si2–H4", "group": "H, which leaves", "length_ang": 1.489, "bond_order": 0.9, "charge": -0.17}, {"atoms": "Si2–O1", "group": "OH", "length_ang": 1.668, "bond_order": 0.74, "charge": -0.9, "hydrogen_bonds_accepted": 1, "angle_from_the_leaving_atom": 110}, {"atoms": "Si2–Si3", "group": "SiH₃", "length_ang": 2.353, "bond_order": 0.97, "charge": 0.34, "angle_from_the_leaving_atom": 110}, {"atoms": "Si2–H11", "group": "H", "length_ang": 1.484, "bond_order": 0.93, "charge": -0.16, "angle_from_the_leaving_atom": 108}]}, {"point": "saddle 1", "what": "Between the two ends of its descents, Si2–O5 forms and H18 moves from O5 to O7.", "unstable_mode_per_cm": "231i", "that_mode_mostly_changes": ["O5–H18", "O7–H18"], "free_energy_at_25_C_kJ_per_mol": {"ωB97M-V": 71.5, "PBE0-D3(BJ)": 65.0, "r²SCAN-D4": 53.8, "LC-ωPBE-D3(BJ)": 73.4, "CCSD(T)": 81.3, "ωB97M-V in C-PCM": 74.4}, "energy_without_thermal_terms_by_ωB97M-V_kJ_per_mol": 19.1, "note": "By ωB97M-V, with the thermal terms, it lies under a neighbouring minimum, and so is no barrier from that side.", "centre": "Si2", "centre's_charge": 0.89, "centre's_neighbours": [{"atoms": "Si2–H4", "group": "H, which leaves", "length_ang": 1.49, "bond_order": 0.88, "charge": -0.2}, {"atoms": "Si2–O1", "group": "OH", "length_ang": 1.719, "bond_order": 0.65, "charge": -0.87, "hydrogen_bonds_accepted": 1, "angle_from_the_leaving_atom": 117}, {"atoms": "Si2–Si3", "group": "SiH₃", "length_ang": 2.362, "bond_order": 0.93, "charge": 0.31, "angle_from_the_leaving_atom": 117}, {"atoms": "Si2–O5", "group": "O(O)", "length_ang": 1.976, "bond_order": 0.34, "charge": -0.49, "hydrogen_bonds_accepted": 1, "angle_from_the_leaving_atom": 87}, {"atoms": "Si2–H11", "group": "H", "length_ang": 1.539, "bond_order": 0.79, "charge": -0.27, "angle_from_the_leaving_atom": 98}], "other_changing_bonds": [{"atoms": "O5–H18", "length_ang": 1.324, "bond_order": 0.32}, {"atoms": "O7–H18", "length_ang": 1.12, "bond_order": 0.52}]}, {"point": "intermediate 1", "what": "an adduct", "molecules": "Si₂H₇O₃⁻ + H₃O⁺ + 2 H₂O", "free_energy_at_25_C_kJ_per_mol": {"ωB97M-V": 75.3, "PBE0-D3(BJ)": 68.9, "r²SCAN-D4": 57.4, "LC-ωPBE-D3(BJ)": 78.1, "CCSD(T)": 84.4, "ωB97M-V in C-PCM": 79.4}, "energy_without_thermal_terms_by_ωB97M-V_kJ_per_mol": 18.6, "centre": "Si2", "centre's_charge": 0.9, "centre's_neighbours": [{"atoms": "Si2–H4", "group": "H, which leaves", "length_ang": 1.492, "bond_order": 0.88, "charge": -0.2}, {"atoms": "Si2–O1", "group": "OH", "length_ang": 1.723, "bond_order": 0.64, "charge": -0.87, "hydrogen_bonds_accepted": 1, "angle_from_the_leaving_atom": 117}, {"atoms": "Si2–Si3", "group": "SiH₃", "length_ang": 2.364, "bond_order": 0.92, "charge": 0.3, "angle_from_the_leaving_atom": 117}, {"atoms": "Si2–O5", "group": "O(O)", "length_ang": 1.931, "bond_order": 0.37, "charge": -0.51, "hydrogen_bonds_accepted": 1, "angle_from_the_leaving_atom": 89}, {"atoms": "Si2–H11", "group": "H", "length_ang": 1.544, "bond_order": 0.78, "charge": -0.28, "angle_from_the_leaving_atom": 97}]}, {"point": "saddle 2", "what": "Between the two ends of its descents, H4–O6 forms, Si2–H4 breaks, O5–O6 breaks and H15 moves from O8 to O5.", "unstable_mode_per_cm": "587i", "that_mode_mostly_changes": ["H4–O6", "O5–O6"], "free_energy_at_25_C_kJ_per_mol": {"ωB97M-V": 123.7, "PBE0-D3(BJ)": 102.1, "r²SCAN-D4": 68.6, "LC-ωPBE-D3(BJ)": 140.1, "CCSD(T)": 123.9, "ωB97M-V in C-PCM": 129.2}, "energy_without_thermal_terms_by_ωB97M-V_kJ_per_mol": 69.7, "centre": "Si2", "centre's_charge": 1.0, "centre's_neighbours": [{"atoms": "Si2–H4", "group": "H, which leaves", "length_ang": 1.608, "bond_order": 0.57, "charge": -0.2}, {"atoms": "Si2–O1", "group": "OH", "length_ang": 1.737, "bond_order": 0.58, "charge": -0.9, "hydrogen_bonds_accepted": 1, "angle_from_the_leaving_atom": 161}, {"atoms": "Si2–Si3", "group": "SiH₃", "length_ang": 2.36, "bond_order": 0.91, "charge": 0.29, "angle_from_the_leaving_atom": 88}, {"atoms": "Si2–O6", "group": "O(O)", "length_ang": 1.728, "bond_order": 0.61, "charge": -0.57, "hydrogen_bonds_accepted": 0, "angle_from_the_leaving_atom": 65}, {"atoms": "Si2–H11", "group": "H", "length_ang": 1.495, "bond_order": 0.86, "charge": -0.22, "angle_from_the_leaving_atom": 95}], "other_changing_bonds": [{"atoms": "H4–O6", "length_ang": 1.791, "bond_order": 0.17}, {"atoms": "O5–O6", "length_ang": 1.657, "bond_order": 0.76}, {"atoms": "O5–H15", "length_ang": 1.478, "bond_order": 0.21}, {"atoms": "O8–H15", "length_ang": 1.047, "bond_order": 0.62}]}, {"point": "the products' complex", "molecules": "Si₂H₆O₂ + 4 H₂O", "free_energy_at_25_C_kJ_per_mol": {"ωB97M-V": -425.5, "PBE0-D3(BJ)": -424.6, "r²SCAN-D4": -429.4, "LC-ωPBE-D3(BJ)": -424.8, "CCSD(T)": -432.3, "ωB97M-V in C-PCM": -426.5}, "energy_without_thermal_terms_by_ωB97M-V_kJ_per_mol": -487.6, "centre": "Si2", "centre's_charge": 1.23, "centre's_neighbours": [{"atoms": "Si2–H4", "group": "H(O), which leaves", "length_ang": 2.277, "bond_order": 0, "charge": 0.38}, {"atoms": "Si2–O1", "group": "OH", "length_ang": 1.659, "bond_order": 0.75, "charge": -0.91, "hydrogen_bonds_accepted": 1}, {"atoms": "Si2–Si3", "group": "SiH₃", "length_ang": 2.356, "bond_order": 0.93, "charge": 0.29}, {"atoms": "Si2–O6", "group": "OH", "length_ang": 1.649, "bond_order": 0.78, "charge": -0.94, "hydrogen_bonds_accepted": 0}, {"atoms": "Si2–H11", "group": "H", "length_ang": 1.481, "bond_order": 0.89, "charge": -0.18}]}], "barrier": {"at_25_C_kJ_per_mol": {"ωB97M-V": 123.7, "PBE0-D3(BJ)": 102.1, "r²SCAN-D4": 68.6, "LC-ωPBE-D3(BJ)": 140.1, "CCSD(T)": 123.9, "ωB97M-V in C-PCM": 129.2}, "range_over_the_methods_kJ_per_mol": 71.5, "that_range_as_percent_of_ωB97M-V's_barrier": 58, "by_ωB97M-V_it_runs": "from the separate reactants to saddle 2", "its_parts_by_ωB97M-V_kJ_per_mol": {"energy_in_a_vacuum": 33.8, "the_continuum": 35.9, "zero_point_energy": 0.3, "thermal_enthalpy": -3.7, "minus_T_times_entropy": 57.4}, "the_same_rise_by_the_structures'_B3LYP-D4_kJ_per_mol": 110.3}, "rates": [{"celsius": 25, "barrier_by_ωB97M-V_kJ_per_mol": 123.7, "log10_of_the_rate_per_second_with_1_mol_per_L_of_etchant": {"ωB97M-V": -8.9, "PBE0-D3(BJ)": -5.1, "r²SCAN-D4": 0.8, "LC-ωPBE-D3(BJ)": -11.8, "CCSD(T)": -8.9, "ωB97M-V in C-PCM": -9.8}, "log10_of_the_dilute_rate_constant_from_the_separate_reactants_by_ωB97M-V_L_per_mol_s": -8.9}, {"celsius": 80, "barrier_by_ωB97M-V_kJ_per_mol": 134.6, "log10_of_the_rate_per_second_with_1_mol_per_L_of_etchant": {"ωB97M-V": -7.0, "PBE0-D3(BJ)": -3.8, "r²SCAN-D4": 1.1, "LC-ωPBE-D3(BJ)": -9.5, "CCSD(T)": -7.1, "ωB97M-V in C-PCM": -7.9}}], "another_path": {"mechanism": "oxidation in several steps", "points": ["the reactants' complex", {"point": "saddle 3", "what": "Between the two ends of its descents, Si2–O5 forms, H10 moves from O9 to O1, H18 moves from O5 to O7 and H22 moves from O7 to O9.", "unstable_mode_per_cm": "564i", "that_mode_mostly_changes": ["O7–H22", "O9–H22"], "free_energy_at_25_C_kJ_per_mol": {"ωB97M-V": 84.9, "PBE0-D3(BJ)": 76.7, "r²SCAN-D4": 61.7, "LC-ωPBE-D3(BJ)": 86.8, "CCSD(T)": 96.3, "ωB97M-V in C-PCM": 91.3}, "energy_without_thermal_terms_by_ωB97M-V_kJ_per_mol": 37.1, "centre": "Si2", "centre's_charge": 0.91, "centre's_neighbours": [{"atoms": "Si2–H4", "group": "H, which leaves", "length_ang": 1.495, "bond_order": 0.87, "charge": -0.21}, {"atoms": "Si2–O1", "group": "OH", "length_ang": 1.721, "bond_order": 0.64, "charge": -0.86, "hydrogen_bonds_accepted": 1, "angle_from_the_leaving_atom": 116}, {"atoms": "Si2–Si3", "group": "SiH₃", "length_ang": 2.369, "bond_order": 0.91, "charge": 0.29, "angle_from_the_leaving_atom": 119}, {"atoms": "Si2–O5", "group": "O(O)", "length_ang": 1.894, "bond_order": 0.4, "charge": -0.54, "hydrogen_bonds_accepted": 1, "angle_from_the_leaving_atom": 90}, {"atoms": "Si2–H11", "group": "H", "length_ang": 1.548, "bond_order": 0.77, "charge": -0.29, "angle_from_the_leaving_atom": 96}], "other_changing_bonds": [{"atoms": "O1–H10", "length_ang": 1.553, "bond_order": 0.18}, {"atoms": "O5–H18", "length_ang": 1.549, "bond_order": 0.18}, {"atoms": "O7–H18", "length_ang": 1.027, "bond_order": 0.66}, {"atoms": "O7–H22", "length_ang": 1.236, "bond_order": 0.39}, {"atoms": "O9–H10", "length_ang": 1.026, "bond_order": 0.66}, {"atoms": "O9–H22", "length_ang": 1.184, "bond_order": 0.44}], "other_imaginary_modes_counted_as_real_per_cm": ["42i"]}, {"point": "intermediate 2", "what": "an adduct", "molecules": "Si₂H₈O₃ + 3 H₂O", "free_energy_at_25_C_kJ_per_mol": {"ωB97M-V": 35.4, "PBE0-D3(BJ)": 39.1, "r²SCAN-D4": 33.6, "LC-ωPBE-D3(BJ)": 39.7, "CCSD(T)": 42.6, "ωB97M-V in C-PCM": 32.2}, "energy_without_thermal_terms_by_ωB97M-V_kJ_per_mol": -14.9, "centre": "Si2", "centre's_charge": 0.8, "centre's_neighbours": [{"atoms": "Si2–H4", "group": "H, which leaves", "length_ang": 1.479, "bond_order": 0.93, "charge": -0.15}, {"atoms": "Si2–O1", "group": "OH₂", "length_ang": 2.363, "bond_order": 0.19, "charge": -0.75, "hydrogen_bonds_accepted": 0, "angle_from_the_leaving_atom": 81}, {"atoms": "Si2–Si3", "group": "SiH₃", "length_ang": 2.349, "bond_order": 0.96, "charge": 0.37, "angle_from_the_leaving_atom": 117}, {"atoms": "Si2–O6", "group": "O(O)", "length_ang": 1.755, "bond_order": 0.58, "charge": -0.54, "hydrogen_bonds_accepted": 1, "angle_from_the_leaving_atom": 103}, {"atoms": "Si2–H11", "group": "H", "length_ang": 1.476, "bond_order": 0.92, "charge": -0.16, "angle_from_the_leaving_atom": 114}], "imaginary_modes_counted_as_real_per_cm": ["7i"]}, {"point": "saddle 4", "what": "Between the two ends of its descents, H4–O6 forms, Si2–H4 breaks, O5–O6 breaks, H18 moves from O1 to O8 and H19 moves from O8 to O5.", "unstable_mode_per_cm": "669i", "that_mode_mostly_changes": ["H4–O6", "O5–O6"], "free_energy_at_25_C_kJ_per_mol": {"ωB97M-V": 132.5, "PBE0-D3(BJ)": 107.9, "r²SCAN-D4": 70.0, "LC-ωPBE-D3(BJ)": 151.2, "CCSD(T)": 126.6, "ωB97M-V in C-PCM": 128.1}, "energy_without_thermal_terms_by_ωB97M-V_kJ_per_mol": 77.1, "centre": "Si2", "centre's_charge": 0.97, "centre's_neighbours": [{"atoms": "Si2–H4", "group": "H, which leaves", "length_ang": 1.602, "bond_order": 0.55, "charge": -0.14}, {"atoms": "Si2–O1", "group": "OH₂", "length_ang": 1.833, "bond_order": 0.46, "charge": -0.73, "hydrogen_bonds_accepted": 0, "angle_from_the_leaving_atom": 161}, {"atoms": "Si2–Si3", "group": "SiH₃", "length_ang": 2.353, "bond_order": 0.94, "charge": 0.33, "angle_from_the_leaving_atom": 93}, {"atoms": "Si2–O6", "group": "O(O)", "length_ang": 1.702, "bond_order": 0.68, "charge": -0.58, "hydrogen_bonds_accepted": 0, "angle_from_the_leaving_atom": 63}, {"atoms": "Si2–H11", "group": "H", "length_ang": 1.485, "bond_order": 0.87, "charge": -0.19, "angle_from_the_leaving_atom": 97}], "other_changing_bonds": [{"atoms": "H4–O6", "length_ang": 1.716, "bond_order": 0.21}, {"atoms": "O5–O6", "length_ang": 1.717, "bond_order": 0.69}]}, "the products' complex"], "barrier_at_25_C_kJ_per_mol": {"ωB97M-V": 132.5, "PBE0-D3(BJ)": 107.9, "r²SCAN-D4": 70.0, "LC-ωPBE-D3(BJ)": 151.2, "CCSD(T)": 126.6, "ωB97M-V in C-PCM": 128.1}}, "net_reaction": {"about": "That bond's reaction with the neutral reagent, between separate molecules in the continuum with no explicit water, each at 1 mol/L but for water, which is pure. The path's own products may differ from these, as by taking up water. Against eight measured equilibria, ωB97M-V's net reactions are 28 kJ/mol (109%) too favourable for the four in which HF replaces a borate's OH, and 6 (47%) off on average for the rest.", "smiles": "OO + O[SiH2][SiH3] >> O + O[SiH](O)[SiH3]", "free_energy_at_25_C_kJ_per_mol": {"ωB97M-V": -435.9, "PBE0-D3(BJ)": -428.8, "r²SCAN-D4": -431.9, "LC-ωPBE-D3(BJ)": -436.2, "CCSD(T)": -447.4, "ωB97M-V in C-PCM": -433.5}, "energy_without_thermal_terms_by_ωB97M-V_kJ_per_mol": -453.8}, "starts_in_the_search": 8353, "series": ["Si(SiH₃)–H, with H or OH on the centre, in which what changes is the number of OH groups on the centre", "SiH(SiH₃)(OH)–H with each etchant"], "structures_ang": {"the separate cluster": ["O 1.200 1.192 0.939", "Si -0.329 0.684 0.506", "Si -0.036 -1.177 -0.893", "H 1.281 1.957 1.530", "H -1.120 0.325 1.715", "H -1.060 1.772 -0.199", "H 0.677 -2.265 -0.173", "H -1.366 -1.682 -1.326", "H 0.752 -0.807 -2.098"], "the reactants' complex": ["O 0.796 1.508 0.560", "Si -0.576 2.441 0.736", "Si -2.329 1.655 -0.623", "H -0.278 3.860 0.396", "O 0.828 -0.758 2.009", "O -0.540 -1.118 1.729", "O 0.018 -2.052 -0.795", "O 1.084 0.276 -1.769", "O 2.213 -2.770 0.638", "H 0.949 1.103 -0.345", "H -0.940 2.381 2.173", "H -1.947 1.730 -2.058", "H -3.538 2.499 -0.416", "H -2.672 0.246 -0.300", "H 0.913 0.118 1.540", "H -0.482 -1.489 0.810", "H -0.488 -2.725 -1.276", "H 0.838 -2.496 -0.465", "H 0.638 -0.580 -1.555", "H 0.558 0.669 -2.483", "H 3.064 -2.464 0.289", "H 1.888 -2.034 1.205"], "saddle 1": ["O -1.690 -0.723 -1.265", "Si -0.545 -1.852 -0.655", "Si 0.522 -1.664 1.443", "H 0.042 -2.807 -1.635", "O 0.766 -0.526 -1.308", "O 0.554 -0.181 -2.707", "O 0.810 1.729 -0.378", "O 2.075 1.980 1.924", "O -1.785 1.798 -0.192", "H -1.850 0.902 -0.610", "H -1.627 -2.783 -0.082", "H -0.369 -0.936 2.394", "H 1.858 -1.006 1.512", "H 0.683 -3.046 1.980", "H 1.270 1.803 0.515", "H -0.414 -0.034 -2.724", "H 1.501 2.328 2.625", "H 0.839 0.675 -0.754", "H -2.595 -1.071 -1.271", "H 2.353 1.106 2.245", "H -2.221 2.405 -0.811", "H -0.177 1.904 -0.245"], "intermediate 1": ["O -1.783 -0.688 -1.213", "Si -0.622 -1.836 -0.661", "Si 0.495 -1.734 1.420", "H -0.105 -2.802 -1.673", "O 0.670 -0.549 -1.295", "O 0.443 -0.162 -2.685", "O 0.769 1.723 -0.316", "O 1.966 1.904 2.002", "O -1.799 1.818 -0.125", "H -1.892 0.926 -0.547", "H -1.705 -2.756 -0.058", "H -0.390 -1.073 2.424", "H 1.823 -1.060 1.509", "H 0.687 -3.139 1.887", "H 1.236 1.776 0.580", "H -0.519 0.021 -2.679", "H 2.694 2.546 1.991", "H 0.792 0.715 -0.690", "H -2.689 -1.031 -1.192", "H 2.383 1.058 2.238", "H -2.228 2.440 -0.734", "H -0.225 1.902 -0.182"], "saddle 2": ["O -0.303 -1.039 1.674", "Si 0.996 0.106 1.535", "Si -0.352 2.041 1.428", "H 2.202 0.973 0.919", "O 1.258 -2.102 -0.290", "O 1.819 -0.623 0.203", "O -2.340 -1.018 -0.069", "O -0.528 -1.270 -1.863", "O 0.152 1.129 -2.606", "H -0.032 -1.964 1.555", "H 1.642 -0.075 2.871", "H -0.514 2.469 0.004", "H -1.732 1.961 1.993", "H 0.340 3.170 2.115", "H 0.244 -1.650 -1.265", "H 0.032 1.725 -1.847", "H -1.669 -0.965 0.668", "H -2.806 -0.168 -0.068", "H -0.244 -0.342 -2.165", "H -1.323 -1.142 -1.224", "H 2.062 -2.409 -0.745", "H 1.096 1.193 -2.824"], "the products' complex": ["O -0.826 0.448 1.476", "Si -0.143 1.800 0.800", "Si 2.200 1.697 1.018", "H -0.160 1.321 -1.426", "O -0.627 -2.065 -1.193", "O -0.559 1.972 -0.786", "O 0.521 0.113 -2.405", "O -2.786 -0.853 -0.057", "O 0.658 -1.756 1.213", "H -0.278 -0.388 1.466", "H -0.754 2.961 1.486", "H 2.808 3.012 0.678", "H 2.609 1.341 2.404", "H 2.761 0.678 0.089", "H -3.241 -0.229 -0.644", "H 0.453 -2.473 1.832", "H 1.477 0.069 -2.247", "H -2.218 -0.294 0.519", "H -1.495 -1.703 -0.877", "H 0.160 -0.728 -2.031", "H -0.829 -2.888 -1.663", "H 0.269 -2.036 0.350"], "saddle 3": ["O -1.005 -0.005 -0.519", "Si 0.067 -1.337 -0.328", "Si 1.610 -1.549 1.457", "H 0.148 -2.292 -1.476", "O 1.375 -0.242 -1.151", "O 0.942 0.298 -2.444", "O 2.001 1.995 -0.077", "O -3.635 -0.414 0.138", "O -0.353 2.343 0.311", "H -0.685 1.433 -0.028", "H -0.970 -2.149 0.486", "H 1.025 -0.907 2.673", "H 2.995 -1.011 1.322", "H 1.741 -3.001 1.781", "H 2.498 1.901 0.753", "H 0.059 0.654 -2.222", "H -3.716 -1.105 0.815", "H 1.882 1.052 -0.469", "H -1.945 -0.197 -0.281", "H -4.147 -0.753 -0.614", "H -0.708 3.019 -0.291", "H 0.819 2.266 0.164"], "intermediate 2": ["O 0.262 -2.050 1.516", "Si -0.483 -1.204 -0.561", "Si 1.797 -0.651 -0.684", "H -0.852 -2.622 -0.756", "O -2.327 -0.673 -2.364", "O -0.904 -0.484 -2.106", "O 0.141 2.337 1.161", "O -0.676 2.239 -1.489", "O 0.220 0.237 2.941", "H -0.364 -2.699 1.875", "H -1.392 -0.472 0.344", "H 2.082 0.252 -1.830", "H 2.261 0.009 0.560", "H 2.583 -1.900 -0.874", "H -2.312 -1.300 -3.110", "H -0.137 2.268 0.215", "H 0.156 0.968 2.276", "H 1.042 2.693 1.127", "H -0.003 2.653 -2.051", "H -0.760 1.322 -1.834", "H 0.225 -1.269 2.132", "H -0.557 0.346 3.511"], "saddle 4": ["O -0.918 0.532 0.754", "Si 0.093 1.574 -0.364", "Si 1.963 1.739 1.055", "H 0.912 2.074 -1.648", "O -0.755 -0.924 -1.694", "O 0.083 0.574 -1.741", "O 1.105 -2.430 -0.442", "O -3.033 -0.416 -0.401", "O 0.329 -1.375 1.892", "H -0.465 -0.259 1.240", "H -0.874 2.700 -0.305", "H 2.622 3.052 0.814", "H 1.663 1.631 2.509", "H 2.945 0.674 0.708", "H -3.608 0.241 -0.824", "H -0.249 -1.999 2.357", "H 0.458 -1.894 -0.973", "H -1.824 0.223 0.415", "H -2.367 -0.678 -1.089", "H 1.981 -2.106 -0.703", "H -0.739 -1.069 -2.655", "H 0.676 -1.865 1.095"]}, "run_times": ["search by a learned potential (OrbMol-v2) plus a model of solvation, 2 runs (13 to 22 atoms): 121 to 1,093 s each on 16 vCPUs (AMD EPYC).", "convergence of saddles, with the descents to their ends, by B3LYP-D4 in C-PCM water, in PySCF, 5 runs (22 atoms): 322 to 606 s each on 8 vCPUs (AMD EPYC, Intel Xeon).", "relaxation of the lowest candidates by B3LYP-D4 in C-PCM water, in PySCF, 4 runs (22 atoms): 236 to 314 s each on 8 vCPUs (AMD EPYC, Intel Xeon).", "vibrations by B3LYP-D4 in C-PCM water, in PySCF, 8 runs (22 atoms): 307 to 471 s each on 16 vCPUs (AMD EPYC, Intel Xeon).", "def2-TZVPD single points in PySCF, in four functionals in SMD water, and in ωB97M-V also in C-PCM and a vacuum, 14 runs (3 to 22 atoms): 18 to 567 s each on 4 vCPUs (AMD EPYC, Intel Xeon).", "search by a learned potential (OrbMol-v2) plus a model of solvation, 4 runs (3 to 10 atoms): 10 to 215 s each on 4 vCPUs (AMD EPYC).", "relaxation of the lowest candidates by B3LYP-D4 in C-PCM water, in PySCF, 5 runs (3 to 13 atoms): 17 to 130 s each on 4 vCPUs (AMD EPYC).", "vibrations by B3LYP-D4 in C-PCM water, in PySCF, 5 runs (3 to 13 atoms): 7 to 184 s each on 4 vCPUs (AMD EPYC, Intel Xeon)."]}